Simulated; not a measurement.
{"film": "amorphous HfO₂", "guest": "Cd", "charge": "+2", "method": "Plane-wave PAW DFT in our DFT code, at Γ, in fixed periodic cells with one added atom of the guest. Many starts were proposed by a learned potential, and r²SCAN found every structure here, with a cutoff of 330 eV, coarse grids and a held total spin. Energies are single points at those structures, with a free spin and the program's search for lower electronic states, in r²SCAN, r²SCAN+rVV10 and PBEsol at 570 eV, and in HSE06 and DD-PBE0 at 510 eV. (The cutoffs are smooth, and the program's warnings quote their upper ends, 10% higher.) Another method may prefer another site, spin or path than r²SCAN's. DD-PBE0 is PBE0 with 1/ε∞ of exact exchange, here 0.23. A full shell with a wide gap was tested for a magnetic state only in r²SCAN. There is no spin–orbit coupling, and no thermal or zero-point term. A cell's highest filled and lowest empty Kohn–Sham levels are given where they lie at the guest, shifted for its images, which can put them outside the gap.", "cells": "The film is modelled by 6 periodic cells, with no surface, which were chosen from 12 for a low energy and a wide gap. First the learned potential PET-MAD-S 1.6 quenched them from the melt at a median rate of about 70 K/ps, with springs to keep hot anions from pairing. r²SCAN, in an earlier build of our DFT code, then aged each by keeping whichever of over 100 local disturbances lowered it, and r²SCAN+rVV10 relaxed it to zero stress. This record uses 4 of them.", "check_against_measurements": "This film and charge haven't been checked. In the method's main check, which it missed, singly charged ions' barriers in SiO₂ and As₂Se₃ were about a quarter too low. Six looser comparisons were from 56% too low to 31% too high, and four disputed or doubtful measurements were missed by factors of 2 to 9.", "known_errors": "Cells' barriers scatter by a median 21% of their mean. A missed chain leaves a barrier too high, and a missed site too low. Searched twice as hard from another seed, 11 barriers under 2.8 eV moved by a mean of 7% (37% at worst). Higher ones are usually too high: 11 moved by a mean of 12% (39% at worst), mostly downwards. The RPA, at r²SCAN's structures, differed from 113 full shells' barriers by a mean of 4%, and VASP's r²SCAN from 14 barriers by 1%. In cells four times as large, 9 barriers at charge +1 moved by a mean of 1.4%, and 3 other saddles weren't found again. Real films have rarer and deeper traps, and other defects, than a few small cells do.", "film_alone": {"atoms_in_a_cell": {"Hf": 36, "O": 72}, "density_g_per_cm3": 9.71, "r²SCAN_permittivity_at_Γ_as_a_median_of_three_cells": {"static": 19.0, "optical": 4.43}, "gap_at_Γ_eV": {"r²SCAN": 4.46, "r²SCAN+rVV10": 4.43, "PBEsol": 3.91, "HSE06": 5.57, "DD-PBE0": 6.14}}, "definitions": "A cell's barrier is the highest top on the lowest chain of hops found that takes the guest from its lowest site to a site at least 10 Å away, and counts from the lowest site. The search, in r²SCAN, pulled the guest from the low sites in many directions, ran elastic bands between some of them, converged the saddles that mattered, and relaxed to both sides of each. The other methods were run only at the first site and r²SCAN's one or two highest tops, so they can miss their own highest. It's that atom's own barrier, with no field and no other defect. The charge is the whole cell's, and the barrier has no correction for its images. The film's strain energy is that of its atoms as they stand, with the guest taken away, over the untouched film. Its lasting change compares the last site with the first, each emptied and relaxed. Two of the film's atoms count as bonded up to 0.33 Å over their covalent radii's sum, unless both are Si, Ge, B or P and they share two or more N, O or C neighbours. A bond is listed as broken or made only if their distance also changes by over 0.5 Å, and a metal's contacts with metals, Si or Ge aren't listed.", "this_charge's_mean_energy_over_the_stablest_at_mid-gap_eV": {"r²SCAN": 0.0, "HSE06": 0.0}, "methods_spread_percent_of_r²SCAN's": 13, "methods_agree_on_the_cells'_order": true, "rates": {"about": "log₁₀ of the rate a second of such a move, from each method's mean barrier, with an assumed prefactor of 10¹³ a second, no field, and the film and the charge unchanged. An error of 0.2 eV is 1.5 powers of ten at 400 °C.", "100 °C": {"r²SCAN": -37.4, "r²SCAN+rVV10": -37.6, "PBEsol": -31.0, "HSE06": -36.7, "DD-PBE0": -37.2, "r²SCAN's_slowest_and_fastest_cells": [-48.2, -32.1]}, "400 °C": {"r²SCAN": -14.9, "r²SCAN+rVV10": -15.1, "PBEsol": -11.4, "HSE06": -14.6, "DD-PBE0": -14.9, "r²SCAN's_slowest_and_fastest_cells": [-20.9, -12.0]}}, "by_cell": {"cell 1": {"search": "4 paths that a learned potential proposed, 322 pulls and 44 bands met 73 sites and 34 converged saddles, in 11,896 force calls, of which the last 4,945 gained little or nothing.", "r²SCAN": {"lowest_site": {"film's_bonds_changed": {"broken": {"Hf–O": 10}, "made": {"Hf–O": 9}}, "neighbours_Å": "O 2.12, O 2.27, O 2.39, O 2.43, O 2.53, O 2.59", "guest's_Bader_charge_e": 1.29, "cell's_moment_μB": 0, "lowest_empty_level": {"over_the_film's_valence_edge_eV": 3.83, "share_on_the_guest": 0.29}, "film's_strain_energy_eV": 1.96, "atoms_within_3.6_Å_of_the_guest_xyz": "O 1.55 -1.15 0.88; O -2.19 0.61 -0.03; O 1.06 -0.78 -2.00; O -1.16 -1.84 1.08; O 0.40 1.92 -1.61; O 1.20 1.72 1.51; Hf -1.63 2.05 -1.29; O -1.34 -2.16 -1.67; Hf 0.49 -1.80 2.45; O -0.83 2.97 0.42; O -1.86 0.08 -2.60; O 3.19 0.38 -0.26; Hf 2.80 -1.50 -0.97; Hf 1.21 3.21 -0.15; Hf -3.15 -1.20 -1.05; Hf -0.80 -3.44 -0.16; Hf 1.77 0.98 -2.93; O -1.82 1.34 2.76"}, "highest_top": {"distance_from_the_lowest_site_Å": 2.3, "film's_bonds_changed_since_then": {"broken": {"Hf–O": 11}, "made": {"Hf–O": 14}}, "neighbours_Å": "O 1.96, O 2.06, O 2.18, O 2.60", "guest's_Bader_charge_e": 1.27, "cell's_moment_μB": 0, "film's_strain_energy_eV": 6.12, "atoms_within_3.6_Å_of_the_guest_xyz": "O -1.69 -0.28 0.96; O 1.97 0.57 0.16; O -0.30 1.59 -1.46; O 0.44 -1.59 2.01; O -2.03 -0.71 -1.73; O -0.81 2.75 0.83; Hf 1.72 1.82 -1.93; Hf -1.12 0.54 -3.00; Hf 2.20 1.00 2.28; Hf 0.93 -3.16 0.55; O 0.95 -2.83 -1.55; Hf -1.60 -1.41 2.63; O -1.00 -3.28 -0.49; Hf -3.37 -1.02 0.05; O 0.93 0.48 -3.38"}, "hops": [{"top_eV": 1.09, "top_is": "the highest point of a pull or a band, as no saddle converged", "neighbours_at_the_top_Å": "O 2.18, O 2.27, O 2.29, O 2.37, O 2.47, O 2.58", "next_site_eV": 0.22, "neighbours_there_Å": "O 2.17, O 2.23, O 2.29, O 2.34, O 2.38, O 2.57", "guest_moves_Å": 1.1, "film's_largest_move_Å": 3.0, "lesser_sites_passed": 3}, {"top_eV": 3.4, "neighbours_at_the_top_Å": "O 1.96, O 2.06, O 2.18, O 2.60", "next_site_eV": 2.36, "neighbours_there_Å": "O 2.06, O 2.11, O 2.29, O 2.37, O 2.37", "guest_moves_Å": 2.9, "film's_largest_move_Å": 2.6}, {"top_eV": 2.9, "neighbours_at_the_top_Å": "O 1.99, O 2.06, O 2.27, O 2.35, O 2.43", "next_site_eV": 0.34, "neighbours_there_Å": "O 2.14, O 2.18, O 2.30, O 2.35, O 2.40, O 2.42", "guest_moves_Å": 3.6, "film's_largest_move_Å": 2.7, "lesser_sites_passed": 3}, {"top_eV": 1.76, "neighbours_at_the_top_Å": "O 2.04, O 2.10, O 2.10, O 2.24, Hf 2.68", "next_site_eV": 1.07, "neighbours_there_Å": "O 2.17, O 2.19, O 2.19, O 2.19, O 2.24", "guest_moves_Å": 3.4, "film's_largest_move_Å": 1.1, "lesser_sites_passed": 1}, {"top_eV": 2.54, "neighbours_at_the_top_Å": "O 2.10, O 2.22, O 2.29, O 2.33, O 2.34, O 2.60", "next_site_eV": 2.19, "neighbours_there_Å": "O 2.10, O 2.17, O 2.33, O 2.37, O 2.44, O 2.55", "guest_moves_Å": 0.6, "film's_largest_move_Å": 1.9}, {"top_eV": 2.75, "neighbours_at_the_top_Å": "O 2.06, O 2.17, O 2.22, O 2.55, O 2.56, O 2.63", "next_site_eV": 2.68, "neighbours_there_Å": "O 2.04, O 2.17, O 2.17, O 2.38, O 2.45, O 2.63, Hf 2.83", "guest_moves_Å": 1.6, "film's_largest_move_Å": 0.5}], "film's_bonds_changed_at_the_end": {"broken": {"Hf–O": 12}, "made": {"Hf–O": 14}}, "lasting_change_in_the_film_eV": -0.1}}, "cell 2": {"search": "6 paths that a learned potential proposed, 218 pulls and 10 bands met 105 sites and 29 converged saddles, in 8,872 force calls, of which the last 5,018 gained little or nothing.", "r²SCAN": {"lowest_site": {"film's_bonds_changed": {"broken": {"Hf–O": 21}, "made": {"Hf–O": 26}}, "neighbours_Å": "O 2.12, O 2.14, O 2.25, O 2.38, O 2.56", "guest's_Bader_charge_e": 1.31, "cell's_moment_μB": 0, "film's_strain_energy_eV": 1.9, "atoms_within_3.6_Å_of_the_guest_xyz": "O -1.25 -1.69 -0.24; O -0.48 1.09 1.77; O 1.51 1.01 -1.32; O 1.52 -1.65 -0.79; O -1.21 1.02 -2.01; O 2.15 -0.13 1.84; Hf 1.97 -0.60 -2.50; O -0.49 -1.72 2.72; O 0.59 3.20 -0.33; Hf 3.10 -1.23 0.41; Hf 0.17 2.61 -2.20; O 0.29 -1.66 -2.99; Hf -3.11 -1.26 -0.84; Hf 0.63 -0.24 3.41; O -3.40 0.11 0.87; Hf -0.46 -3.14 -1.52; Hf 0.11 3.16 1.66"}, "highest_top": {"distance_from_the_lowest_site_Å": 5.0, "film's_bonds_changed_since_then": {"broken": {"Hf–O": 14}, "made": {"Hf–O": 10}}, "neighbours_Å": "O 1.97, O 2.02, O 2.11, O 2.33, O 2.46", "guest's_Bader_charge_e": 1.17, "cell's_moment_μB": 0, "film's_strain_energy_eV": 3.15, "atoms_within_3.6_Å_of_the_guest_xyz": "O 1.54 1.21 -0.16; O -0.73 -1.86 0.28; O -0.93 0.87 -1.68; O -0.63 0.87 2.07; O 1.17 -1.02 1.91; Hf -1.85 -1.33 -1.35; Hf -1.29 -1.04 2.25; Hf 1.49 1.24 2.02; Hf 0.82 2.08 -1.97; O -2.89 -0.52 0.83; Hf 1.08 -2.99 1.30; O -0.58 -2.23 -2.66; O -2.59 2.40 0.33"}, "hops": [{"top_eV": 4.11, "top_is": "the highest point of a pull or a band, as no saddle converged", "neighbours_at_the_top_Å": "O 2.01, O 2.15, O 2.23, O 2.39, O 2.70", "next_site_eV": 0.28, "neighbours_there_Å": "O 2.10, O 2.13, O 2.27, O 2.34, O 2.41, O 2.52", "guest_moves_Å": 0.0, "film's_largest_move_Å": 1.4}, {"top_eV": 4.3, "top_is": "the highest point of a pull or a band, as no saddle converged", "neighbours_at_the_top_Å": "O 2.04, O 2.06, O 2.08, O 2.26, O 2.51", "next_site_eV": 1.69, "neighbours_there_Å": "O 2.06, O 2.14, O 2.20, O 2.27, O 2.46, O 2.51", "guest_moves_Å": 3.7, "film's_largest_move_Å": 2.8}, {"neighbours_at_the_top_Å": "O 1.97, O 2.02, O 2.11, O 2.33, O 2.46", "next_site_eV": 0.42, "neighbours_there_Å": "O 2.16, O 2.22, O 2.23, O 2.30, O 2.35", "guest_moves_Å": 4.1, "film's_largest_move_Å": 0.5}, {"top_eV": 2.89, "neighbours_at_the_top_Å": "O 2.10, O 2.11, O 2.36, O 2.37, O 2.48, O 2.67, Hf 2.80", "next_site_eV": 0.88, "neighbours_there_Å": "O 2.09, O 2.14, O 2.18, O 2.27, O 2.36, O 2.60, O 2.61", "guest_moves_Å": 7.3, "film's_largest_move_Å": 0.6, "lesser_sites_passed": 3}, {"top_eV": 3.15, "neighbours_at_the_top_Å": "O 1.99, O 2.17, O 2.21, O 2.37, O 2.47, O 2.67", "next_site_eV": 2.99, "neighbours_there_Å": "O 2.13, O 2.22, O 2.25, O 2.27, O 2.35, O 2.50, O 2.61, Hf 2.83", "guest_moves_Å": 2.9, "film's_largest_move_Å": 0.5}], "film's_bonds_changed_at_the_end": {"broken": {"Hf–O": 16}, "made": {"Hf–O": 11}}}}, "cell 3": {"search": "6 paths that a learned potential proposed, 341 pulls and 12 bands met 74 sites and 29 converged saddles, in 10,842 force calls, of which the last 4,669 gained little or nothing.", "r²SCAN": {"lowest_site": {"film's_bonds_changed": "none", "neighbours_Å": "O 2.15, O 2.18, O 2.31, O 2.37", "guest's_Bader_charge_e": 1.31, "cell's_moment_μB": 0, "lowest_empty_level": {"over_the_film's_valence_edge_eV": 3.36, "share_on_the_guest": 0.35}, "film's_strain_energy_eV": 1.6, "atoms_within_3.6_Å_of_the_guest_xyz": "O 0.78 -1.82 0.85; O 0.67 1.01 -1.81; O -1.84 -0.30 -1.36; O -1.67 -0.73 1.52; O 1.14 1.04 2.80; O 0.45 3.12 0.77; O 2.53 2.06 -0.11; Hf 0.94 2.88 -1.24; O -1.37 1.64 2.56; O -1.83 -2.74 -0.72; Hf 0.00 -1.82 2.88; Hf -3.10 -1.42 0.22; Hf -1.24 -1.87 -2.61; Hf -2.73 1.65 -1.38; O 2.67 -2.05 -1.03; O -1.14 2.96 -1.67"}, "highest_top": {"distance_from_the_lowest_site_Å": 8.2, "film's_bonds_changed_since_then": {"broken": {"Hf–O": 2}, "made": {"Hf–O": 3}}, "neighbours_Å": "O 2.08, O 2.13, O 2.34, O 2.35, O 2.41, Hf 2.68", "guest's_Bader_charge_e": 1.3, "cell's_moment_μB": 0, "film's_strain_energy_eV": 5.16, "atoms_within_3.6_Å_of_the_guest_xyz": "O 1.89 -0.08 -0.87; O 0.32 2.09 -0.31; O -2.27 0.49 0.28; O -1.42 -0.84 -1.67; O -0.85 -1.22 1.90; Hf -2.16 -1.53 0.41; O -0.82 -2.83 -0.31; Hf 2.35 1.86 -0.35; O -1.38 1.67 -2.41; Hf -2.94 0.62 -1.83; O 1.32 0.25 3.27; O 2.44 -1.95 1.69; Hf 3.23 -1.54 -0.23"}, "hops": [{"top_eV": 3.3, "neighbours_at_the_top_Å": "O 1.98, O 2.03, O 2.26, O 2.39, O 2.60, Hf 2.78", "next_site_eV": 2.29, "neighbours_there_Å": "O 2.11, O 2.18, O 2.20, O 2.30, O 2.38, O 2.57, Hf 2.82", "guest_moves_Å": 3.5, "film's_largest_move_Å": 1.0, "lesser_sites_passed": 2}, {"top_eV": 3.0, "top_is": "the highest point of a pull or a band, as no saddle converged", "neighbours_at_the_top_Å": "O 2.10, O 2.14, O 2.26, O 2.38, O 2.49, O 2.61, Hf 2.89", "next_site_eV": 0.33, "neighbours_there_Å": "O 2.16, O 2.17, O 2.20, O 2.38, O 2.47", "guest_moves_Å": 3.2, "film's_largest_move_Å": 1.0}, {"top_eV": 3.34, "neighbours_at_the_top_Å": "O 2.08, O 2.13, O 2.34, O 2.35, O 2.41, Hf 2.68", "next_site_eV": 2.75, "neighbours_there_Å": "O 2.01, O 2.07, O 2.20, O 2.37, O 2.53", "guest_moves_Å": 4.4, "film's_largest_move_Å": 1.6, "lesser_sites_passed": 1}, {"top_eV": 3.27, "neighbours_at_the_top_Å": "O 2.04, O 2.08, O 2.21, O 2.38, O 2.44", "next_site_eV": 2.06, "neighbours_there_Å": "O 2.06, O 2.11, O 2.24, O 2.31, O 2.46", "guest_moves_Å": 1.3, "film's_largest_move_Å": 1.6, "lesser_sites_passed": 2}], "film's_bonds_changed_at_the_end": "none", "lasting_change_in_the_film_eV": 0.0}}, "cell 4": {"search": "10 paths that a learned potential proposed, 785 pulls and 15 bands met 223 sites and 69 converged saddles, in 28,065 force calls, of which the last 5,075 gained little or nothing. It had gone on from a lower site that was found after it first ended.", "r²SCAN": {"lowest_site": {"film's_bonds_changed": {"broken": {"Hf–O": 17}, "made": {"Hf–O": 20}}, "neighbours_Å": "O 2.17, O 2.19, O 2.20, O 2.24", "guest's_Bader_charge_e": 1.34, "cell's_moment_μB": 0, "film's_strain_energy_eV": 2.23, "atoms_within_3.6_Å_of_the_guest_xyz": "O 2.15 -0.21 -0.17; O -0.62 -2.07 -0.38; O -0.73 0.70 -1.95; O -1.08 1.73 0.93; O 1.70 2.26 1.10; O -0.56 -2.03 2.38; O 0.00 -1.54 -3.05; Hf -2.16 2.03 -1.69; O 1.89 2.17 -1.94; Hf -1.91 -2.79 1.01; Hf 3.14 1.69 -0.23; Hf 0.06 3.51 0.72; Hf 2.93 -1.55 -1.38"}, "highest_top": {"distance_from_the_lowest_site_Å": 4.2, "film's_bonds_changed_since_then": {"broken": {"Hf–O": 5}, "made": {"Hf–O": 6}}, "neighbours_Å": "O 2.05, O 2.09, O 2.15, O 2.25, O 2.53, Hf 2.71", "guest's_Bader_charge_e": 1.2, "cell's_moment_μB": 0, "film's_strain_energy_eV": 3.07, "atoms_within_3.6_Å_of_the_guest_xyz": "O 1.03 -0.89 1.54; O -0.79 -0.25 -1.91; O 0.51 2.03 -0.50; O -1.50 1.03 1.32; O -1.53 -1.98 0.39; Hf -0.26 -2.50 -1.03; O 1.30 -1.44 -1.99; Hf -0.43 -0.04 2.83; Hf -1.05 1.84 -2.02; O 0.68 1.66 2.69; Hf -0.55 2.89 1.42; O -2.78 1.22 -1.43; Hf 2.49 2.36 -0.67; O 1.56 -3.15 -0.14"}, "hops": [{"top_eV": 1.43, "neighbours_at_the_top_Å": "O 2.13, O 2.17, O 2.50, O 2.52, O 2.61", "next_site_eV": 0.88, "neighbours_there_Å": "O 2.18, O 2.25, O 2.34, O 2.42, O 2.52, O 2.54", "guest_moves_Å": 1.5, "film's_largest_move_Å": 1.9}, {"top_eV": 3.66, "neighbours_at_the_top_Å": "O 2.05, O 2.09, O 2.15, O 2.25, O 2.53, Hf 2.71", "next_site_eV": 0.26, "neighbours_there_Å": "O 2.13, O 2.22, O 2.24, O 2.28, O 2.56", "guest_moves_Å": 8.2, "film's_largest_move_Å": 0.6, "lesser_sites_passed": 3}, {"top_eV": 1.96, "neighbours_at_the_top_Å": "O 2.06, O 2.17, O 2.17, O 2.63, O 2.70", "next_site_eV": 1.62, "neighbours_there_Å": "O 2.15, O 2.18, O 2.29, O 2.32, O 2.35", "guest_moves_Å": 4.2, "film's_largest_move_Å": 0.5}, {"top_eV": 1.9, "neighbours_at_the_top_Å": "O 2.05, O 2.08, O 2.11", "next_site_eV": 0.74, "neighbours_there_Å": "O 2.18, O 2.29, O 2.29, O 2.40, O 2.43, O 2.57", "guest_moves_Å": 2.4, "film's_largest_move_Å": 0.4}], "film's_bonds_changed_at_the_end": {"broken": {"Hf–O": 3}, "made": {"Hf–O": 5}}, "lasting_change_in_the_film_eV": -0.92}}}, "run_times": ["further relaxations at one charge, in r²SCAN at the searches' cutoff, in our DFT code, 4 runs (109 atoms): 55 to 78 s each on one H100.", "a stretch of the search for hops, in r²SCAN at the searches' cutoff, in our DFT code, 10 runs (109 atoms): 369 to 1,846 s each on one H100.", "searches for saddles and their ends with a learned potential, and not DFT, 10 runs (109 atoms): 263 to 717 s each on one shared H100.", "saddles from proposed paths, in r²SCAN at the searches' cutoff, in our DFT code, 5 runs (109 atoms): 66 to 136 s each on one H100.", "bands that could complete a lower chain, in r²SCAN at the searches' cutoff, in our DFT code, 2 runs (109 atoms): 36 to 40 s each on one H100.", "single points in r²SCAN, with the search for lower states, in our DFT code, 16 runs (108 to 109 atoms): 96 to 723 s each on 8 vCPUs (AMD EPYC 9755).", "single points in r²SCAN, then r²SCAN+rVV10, then PBEsol, with the search for lower states, in our DFT code, 9 runs (109 atoms): 173 to 258 s each on 8 vCPUs (AMD EPYC 9755).", "single points in HSE06, then DD-PBE0, with the search for lower states, in our DFT code, 9 runs (109 atoms): 17 to 29 s each on one H100.", "relaxations of the film with the guest taken out, in r²SCAN at the searches' cutoff, in our DFT code, 5 runs (108 atoms): 276 to 679 s each on 4 vCPUs (AMD EPYC 9755)."]}